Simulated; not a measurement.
{"formula": "La3Rh4Sn13", "space_group": "Pm-3n", "property": "surface energy and work function", "of": {"face": "(1 1 1)", "terminations": ["3 Sn, with La3Rh4 at 0.56 Å beneath it as cut", "3 Sn, with Sn at 0.23 Å beneath it as cut"]}, "method": {"name": "r²SCAN on a slab", "program": "dft", "known_error": "In our r²SCAN tests, work functions were 0.2 eV too low on average and up to 0.7 (37 faces of 16 crystals), and five elements' mean surface energies within 21% of measurement; compounds' are untested."}, "notes": ["The surface stress is rough: in our test on one face of a metal, it went from 0.8 to 1.9 N/m with the mesh and the thickness.", "The cut breaks 12.6 La–Sn (3.44 to 3.45 Å), 10.8 Sn–Sn (3.01 to 3.35 Å), 7.2 Rh–Sn (2.68 Å) and 3.6 La–Rh (3.47 Å) bonds per nm², for the two new faces together.", "The slab's two sides differ, so its energy and stress are their means, and any pair of numbers is in the order of the terminations.", "The slab is bare and stoichiometric. A learned potential (PET-OMat) chose its cut and starting positions, from which r²SCAN relaxed it, with its middle held. A reconstruction may have been missed, and no other thickness was tried.", "The values leave out spin–orbit coupling."], "structure": {"cell": {"a": 9.808}, "sites": [["La", "6c", 0.25, 0, 0.5], ["Rh", "8e", 0.25, 0.25, 0.25], ["Sn", "2a", 0, 0, 0], ["Sn", "24k", 0, 0.1536, 0.3052]], "relaxed_in": "r²SCAN", "starting_structure": "a measured one from the Crystallography Open Database", "slab": {"atoms": 80, "thickness_A": 11.3, "surface_cell": {"a": 13.87, "b": 13.87, "gamma": 60.0}}}, "values": {"mean_surface_energy_J_per_m2": 0.96, "work_function_eV": [3.82, 4.22], "mean_tensile_surface_stress_averaged_over_directions_N_per_m": 0.6, "outer_atoms_move_out_from_slab_middle_A": [{"Sn": 0.06}, {"Sn": -0.26}]}, "ground_state": {"method": "r²SCAN", "program": "dft", "energy_above_hull_meV_per_atom": 0, "magnetic_order": "none"}, "notes_on_the_results": {"notes": ["Another cut of this face gives 0.97 J/m², as the mean of its two sides."]}, "run_times": {"this_property": ["The learned potential PET-OMat, first guess at the structure, which DFT may not use (40 atoms): 6 s on 4 vCPUs (AMD EPYC).", "The learned potential PET-OMat, screening and relaxations of candidate slabs, 4 runs: from 60 s (at most 112 atoms, 1 face) to 2.9 min (at most 112 atoms, 3 faces) on 16 vCPUs (Intel Xeon), summing to 8.2 min.", "r²SCAN relaxation in a fixed cell, 5 runs (80 atoms, cell with vacuum): from 4.2 min (16 k-points, 8 steps) to 11 min (16 k-points, 10 steps) on 16 vCPUs (Intel Xeon), summing to 33 min.", "r²SCAN single point, 8 runs: from 64 s (40 atoms, 252 k-points) to 4.8 min (80 atoms, 36 k-points, cell with vacuum) on 16 vCPUs (Intel Xeon), summing to 25 min.", "Together these used 18 vCPU-hours.", "These runs were for 5 cuts of its faces together."]}}